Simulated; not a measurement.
{"formula": "Cs2KSn2F7", "space_group": "C2/m", "property": "spin–orbit splittings at the band edges", "method": {"name": "r²SCAN with spin–orbit coupling", "program": "dft", "known_error": "In our tests on 11 semiconductors with no atom heavier than tellurium, r²SCAN's split-off energies were typically 5% under the measured ones (in Carrier and Wei, arXiv:cond-mat/0403409), while its gaps are usually too narrow, and its spin splittings have had only one test against measurement (Sakano et al., arXiv:1205.3005)."}, "notes": ["The bands, and so the gap, were made self-consistent with spin–orbit coupling, with no atom moved.", "The crystal has an inversion, which with time reversal keeps every level twofold, so no band's spins are split.", "Coordinates of k are in the reciprocal axes of the conventional cell.", "The remaining notes are on the crystal's structure and ground state.", "The gap of a halide in r²SCAN is typically 25 to 35% too narrow, by our tests."], "structure": {"cell": {"a": 7.14, "b": 6.742, "c": 11.414, "beta": 99.83}, "sites": [["Cs", "4i", 0.1692, 0, 0.3616], ["K", "2a", 0, 0, 0], ["Sn", "4i", 0.4118, 0, 0.8049], ["F", "2b", 0, 0.5, 0], ["F", "4i", 0.221, 0, 0.6179], ["F", "8j", 0.2254, 0.2109, 0.8458]], "relaxed_in": "r²SCAN", "starting_structure": "a calculated one from the Alexandria database"}, "values": {"r²SCAN_gap_without_the_coupling_eV": 3.7, "r²SCAN_gap_with_the_coupling_eV": 3.7, "valence_top_at": "zone-boundary point k = (1, 0, 0)", "conduction_bottom_at": "Γ", "valence_spin_splitting_meV": 0, "valence_spin_splitting_coefficient_α_eV_Å": 0, "conduction_spin_splitting_meV": 0, "conduction_spin_splitting_coefficient_α_eV_Å": 0}, "ground_state": {"method": "r²SCAN", "program": "dft", "energy_above_hull_meV_per_atom": 91, "magnetic_order": "none"}, "notes_on_the_results": {"notes": ["Without the coupling, neither edge is a threefold level that lies clear of the other bands, so no split-off energy is given."]}, "run_times": {"this_property": ["r²SCAN+SOC single point with band energies (12 atoms, 36 k-points, with a search for the band edges over many further k-points): 15 s on 16 vCPUs (Intel Xeon)."]}}